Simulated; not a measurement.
{"material": "amorphous Ta₇₅Ti₁₅Ba₁₀ oxide", "nominal_atomic_percent": {"Ba": 3.05, "O": 69.47, "Ta": 22.9, "Ti": 4.58}, "how_its_cells_were_made": "The learned potential PET-MAD-S 1.6 cooled 6 melts of about 99 atoms (starting temperature 3800 to 4400 K) at 83 to 97 K/ps, with its pressure corrected to DFT's, to 45% of their starting temperature, and then to 300 K in a few ps. VASP, in r²SCAN+rVV10 without spin, then relaxed each glass's atoms and volume at 0 K. Springs kept the hot anions from pairing. So fast a quench leaves more disorder than a real glass has, and the composition may really crystallise or unmix.", "cell": "Number 1 of 6. One cell's values scatter about the glass's.", "atoms_in_the_cell": {"Ba": 3, "O": 68, "Ta": 22, "Ti": 5}, "structure": {"method": "A learned potential's quench, last relaxed in r²SCAN+rVV10 by our DFT code.", "cubic_cell_side_angstrom": 11.137, "positions_angstrom": {"Ba": [[7.66, 4.94, 0.01], [1.79, 8.09, 2.12], [5.79, 6.0, 7.27]], "O": [[7.49, 0.59, 10.29], [2.53, 10.6, 6.34], [7.36, 5.91, 4.71], [10.51, 4.56, 6.26], [9.79, 6.14, 4.47], [5.23, 5.97, 0.44], [6.23, 0.42, 5.36], [2.81, 4.38, 0.96], [3.89, 10.2, 9.52], [0.26, 6.25, 1.11], [0.39, 10.24, 7.81], [9.88, 0.36, 8.9], [6.87, 7.32, 2.15], [3.93, 6.99, 5.58], [3.03, 9.59, 4.09], [10.05, 5.57, 8.97], [2.96, 3.23, 9.8], [9.27, 3.43, 4.0], [5.4, 3.38, 0.41], [5.47, 0.37, 0.52], [2.54, 3.96, 3.51], [5.95, 0.31, 2.87], [1.13, 2.23, 0.4], [0.33, 0.53, 5.53], [7.15, 3.19, 5.49], [8.24, 4.84, 7.2], [11.02, 9.11, 0.67], [6.5, 10.28, 8.03], [10.06, 0.07, 0.22], [4.56, 2.42, 6.72], [1.95, 5.34, 5.99], [9.5, 2.73, 0.49], [2.97, 8.63, 7.77], [5.14, 9.14, 2.59], [1.55, 8.97, 9.75], [7.48, 2.38, 2.0], [7.64, 6.59, 9.27], [7.76, 8.12, 7.09], [1.37, 7.99, 5.53], [3.8, 8.14, 0.51], [8.87, 5.68, 2.21], [2.68, 1.28, 8.3], [0.59, 10.2, 3.19], [3.96, 6.45, 2.97], [1.49, 1.54, 3.3], [7.49, 8.71, 4.55], [8.16, 10.04, 1.8], [1.0, 6.16, 3.73], [1.24, 0.22, 9.91], [6.3, 9.32, 10.96], [8.73, 10.62, 6.21], [5.02, 4.23, 9.03], [9.78, 0.74, 2.82], [3.56, 1.84, 1.66], [5.13, 9.35, 5.69], [9.68, 2.16, 6.91], [0.17, 2.96, 8.93], [5.28, 2.81, 3.39], [10.4, 7.18, 6.92], [3.76, 0.78, 4.42], [9.67, 8.71, 9.36], [5.3, 1.38, 9.24], [4.68, 4.42, 5.23], [11.14, 3.62, 2.29], [8.58, 3.01, 9.18], [3.03, 6.15, 9.85], [9.73, 8.33, 2.93], [5.08, 7.79, 9.02]], "Ta": [[9.91, 3.93, 8.07], [9.04, 1.46, 10.24], [9.05, 7.26, 8.36], [3.11, 8.63, 5.86], [3.48, 7.99, 9.76], [4.04, 4.72, 10.7], [11.0, 9.94, 10.04], [10.73, 5.46, 2.53], [8.55, 4.59, 5.34], [5.77, 10.69, 9.74], [5.48, 1.99, 1.67], [10.04, 10.06, 2.05], [2.26, 10.52, 8.29], [9.31, 2.45, 2.38], [7.03, 9.67, 6.27], [5.58, 2.26, 5.16], [3.3, 5.32, 4.54], [8.17, 7.29, 3.49], [1.77, 0.08, 4.38], [0.35, 6.31, 5.63], [2.04, 2.89, 1.97], [10.18, 0.4, 6.91]], "Ti": [[4.26, 2.55, 8.5], [6.35, 10.09, 1.53], [4.89, 10.52, 4.1], [1.52, 2.1, 9.8], [5.01, 7.27, 1.75]]}}, "density": {"method": "The volume that VASP's r²SCAN+rVV10 gave after the learned potential's quench.", "known_error": "It was 4% from the measured density (root mean square) in 45 oxide glasses and dense films.", "g_per_cm3": 6.88}, "thermal_conductivity": {"method": "Calculated by the harmonic theory of Allen and Feldman, in r²SCAN+rVV10 without spin, by our plane-wave PAW DFT code. That relaxed the cell's atoms again at its volume, to 0.003 eV/Å, and found its force constants by perturbation theory, at 500 eV and Γ. They were interpolated to 4×4×4 wavevectors, with the long-ranged forces of the Born charges. A mode's diffusivity sums its couplings to the others by the heat flux, and we gave that sum's delta function a Gaussian's standard deviation of 1.1 meV, which is four spacings of the lower half of the modes. The modes have Bose–Einstein statistics, and the structure is frozen at every temperature. Anharmonicity, the long free paths of sound waves, any electrons' heat and a film's interfaces are left out.", "known_error": "It usually reads low, and it failed its check on films. For about 55 bulk oxide glasses at room temperature, it gave a median 0.8 of the measured value, and 0.65 to 1.1 for eight in ten. About a quarter of those were measured as diffusivities, which we multiplied by our own heat capacities. For 19 oxide and nitride films the median was 0.8 too, but that range was 0.5 to 1.6, and it predicted the changes between one laboratory's films no better than assuming none. In–Zn and In–Ga–Zn oxides read 0.45 to 0.75, and no oxide of Hf or Zr could be checked. Other temperatures are nearly unchecked, and the cold values can be much lower still, as Si₃N₄'s was at 100 K.", "at_300_k_w_per_m_k": 0.733, "along_x_y_and_z_at_300_k_w_per_m_k": [0.756, 0.712, 0.732], "by_temperature_w_per_m_k": {"100 K": 0.379, "150 K": 0.514, "200 K": 0.61, "250 K": 0.681, "300 K": 0.733, "400 K": 0.802, "500 K": 0.843, "600 K": 0.868}}, "dielectric_response": {"method": "Perturbation theory in r²SCAN+rVV10 by our DFT code, on a shifted 2×2×2 mesh, with the ions' part from the harmonic modes at Γ. One soft mode can dominate that part in a cell.", "known_error": "These weren't themselves checked against measurements. In 356 oxide cells both constants were a median 2% above those of a method in VASP, whose static constant erred by about 25% against measured oxides. That one was 1.6 to 1.8 times too high for five of nine films with much La or Zr, and only 0.4 to 0.6 of the four highest measured constants, those of Nb₂O₅, SrTa₂O₆, LaLuO₃ and a bismuth borate.", "electronic_dielectric_constant": 4.34, "static_dielectric_constant": 21.8, "mean_born_charges_e": {"Ba": 2.91, "O": -2.54, "Ta": 6.35, "Ti": 4.82}}, "run_times": ["r²SCAN+rVV10 relaxation, perturbation theory with a field and Allen–Feldman sums in our DFT code (98 atoms): 556 s on 16 vCPUs (AMD EPYC)."]}